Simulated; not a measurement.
{"property": "adsorption energy", "adsorbate": "C2H4", "adsorbate_name": "ethylene", "adsorbate_formula": "C2H4", "surface": "bare MgO(100)", "series": ["Adsorption of C2H4 on bare oxides, changing the oxide"], "definition": "The energy of the slab with one adsorbate, less those of the relaxed clean slab and the free adsorbate, so that a negative one means binding. It has no zero-point, thermal or spin–orbit term.", "method": "Plane-wave PAW DFT, with a dipole correction and Gaussian smearing of 0.01 eV, extrapolated to none. r²SCAN+rVV10 relaxed the slabs at a cutoff of 570 eV with the Γ point. rev-vdW-DF2, RPBE-D3, HSE06-D3 and ωB97M-V are self-consistent single points on those structures, at 510 eV (570 for ωB97M-V). D3 is the dftd3 library's, with zero damping for RPBE and Becke–Johnson damping for HSE06. The free adsorbate is in a box, at Γ. The DFT code's cutoffs are the middle of a smooth edge, and its single points have its search for lower electronic states. The slab's runs have no spin, and that with the adsorbate was tested for a magnetic state.", "slab": "The slab was cut from the bulk crystal, with 3 planes, of which the lowest is held. Its back is bare and relaxed. Its cell has 48 Mg and 48 O, and one adsorbate on one side, which is 0.71 per nm².", "search": "The learned potential PET-MAD with D3 proposed poses from 80 starts and 48 further moves. DFT took a few steps in 10 trials, and went on to relax 4. The search was for the whole molecule, and didn't look for its reactions, whose products may lie much lower. Starts were put in contact, so a barrier may lie between the gas and a structure here.", "known_errors": "Against 25 measured energies of small molecules on bare MgO, TiO₂ and ZnO, r²SCAN+rVV10 passed our check. It missed them by 0.12 eV on average (20% of their mean), always binding too strongly, and changes between like cases by 0.08 eV (23%). The other methods' errors in the energies were 9% in rev-vdW-DF2, 17% in RPBE-D3, 24% in HSE06-D3 and 19% in ωB97M-V. In 76 adsorptions of molecules on silicon and, less often, its oxide and nitride, mostly weak ones, the mean differences from our values corrected to CCSD(T) were 8% (0.05 eV) for r²SCAN+rVV10, 10% for rev-vdW-DF2, 12% for ωB97M-V, 15% for RPBE-D3 and 17% for HSE06-D3. In 70 random cases, two searches that were at least as thorough as this one differed by over 0.05 eV in five (by up to 1.2 eV, or about 50%), and in a sixth only one of them found a minimum with the molecule whole. So a lower structure is missed in a few per cent or more. In 25 cases, 1.3 to 2 times the area moved the energy by 0.02 eV on average (1%), and 0.19 at most. In 27 cases on nine crystalline faces, a slab half as thick again moved it by 0.01 eV on average (1%) and 0.08 at most, but on rutile TiO₂(110) the thickness moved it by up to 0.3 eV (12%).", "adsorption_energy_eV": {"r²SCAN+rVV10": -0.32, "rev-vdW-DF2": -0.23, "RPBE-D3": -0.35, "HSE06-D3": -0.41, "ωB97M-V": -0.32}, "agreement": "The 5 functionals agree on the sign. They span 0.18 eV, or 56% of r²SCAN+rVV10's value.", "in_r²SCAN+rVV10": {"geometry": {"about": "A bond here is a distance within 0.4 Å of the sum of two covalent radii, or 0.3 Å with H.", "binding": "No atom of it is within bonding distance of the surface, and it has no ordinary hydrogen bond.", "pair_that_comes_nearest_to_a_bond_ang": {"adsorbate C to surface Mg": 2.91}, "height_of_its_lowest_C_over_the_outermost_Mg_and_O_ang": 2.88, "its_most_changed_bonds_free_and_adsorbed_ang": {"C–C": [[1.325, 1.328]], "C–H": [[1.084, 1.083], [1.083, 1.084], [1.083, 1.083], [1.084, 1.084]]}, "largest_move_in_the_slab_but_for_H_ang": {"Mg": 0.06}, "shortest_distance_to_its_periodic_images_ang": 8.8}, "parts_of_the_energy_eV": {"straining_the_slab": 0.02, "straining_the_adsorbate": 0.0, "joining_the_two_in_those_shapes": -0.34}, "rVV10's_term_within_the_whole_eV": -0.15, "bader_charges_e": {"net_on_the_adsorbate's_atoms": -0.03}, "dipole_of_the_free_adsorbate_debye": 0.0, "shift_of_the_vacuum_level_on_adsorption_eV": -0.08, "vibrations": {"about": "Harmonic and unscaled. The slab is fixed. Modes against the surface are rough, and those under 100 cm⁻¹ aren't listed.", "free_per_cm": [3224, 3194, 3133, 3119, 1683, 1470, 1380, 1245, 1078, 973, 967, 831], "adsorbed_per_cm": [3226, 3197, 3132, 3121, 1665, 1459, 1370, 1238, 1065, 976, 963, 821, 210, 156, 102], "change_of_zero_point_energy_on_adsorption_eV": 0.03}, "structure": {"about": "In Å, from the slab's nearest atom, with z along the outward normal.", "cell_ang": [[11.866, 0.0, 0.0], [0.0, 11.866, 0.0], [0.0, 0.0, 25.0]], "adsorbate": ["C 0.35 -0.56 2.84", "C -0.36 0.56 2.83", "H 1.43 -0.56 2.84", "H -0.14 -1.53 2.84", "H -1.44 0.56 2.84", "H 0.13 1.53 2.84"], "nearest_atoms_of_the_slab": ["Mg 0.00 0.00 0.00", "O -1.49 1.49 -0.03", "O 1.49 -1.49 -0.03", "O -1.49 -1.49 -0.02", "O 1.49 1.49 -0.02", "Mg 0.00 2.97 -0.07", "Mg 0.00 -2.97 -0.07", "Mg -2.97 0.00 -0.07", "Mg 2.97 0.00 -0.07", "Mg -2.97 2.97 -0.07"]}}, "orbital_levels_from_the_vacuum_eV": {"about": "A thin slab's edges differ from a thick crystal's, and may be those of either face. An empty level within 1.2 eV of the vacuum is left out.", "r²SCAN+rVV10": {"clean_slab_over_the_whole_zone": {"highest_filled": -5.45, "lowest_empty": -1.36}, "free_adsorbate": {"highest_filled": -6.95}, "with_the_adsorbate_on_the_mesh": {"highest_filled": -5.37, "lowest_empty": -1.28, "shares_of_those_on_the_adsorbate": [0.0, 0.09]}}, "HSE06": {"clean_slab_over_the_whole_zone": {"highest_filled": -6.1, "lowest_empty": -1.22}, "free_adsorbate": {"highest_filled": -7.51}, "with_the_adsorbate_on_the_mesh": {"highest_filled": -6.03, "shares_of_those_on_the_adsorbate": [0.0]}}}, "runs_below": "They are those on the slab with its adsorbate, and any that ran out of memory. The references' had like inputs, and are left out with their warnings. The first steps were stopped after six on purpose, which the DFT code can call a failure.", "run_times": ["search for poses with the learned potential PET-MAD-S 1.6.0 and D3 (102 atoms): 928 s on 16 vCPUs (AMD EPYC).", "r²SCAN+rVV10 first steps from several poses in the DFT code, 3 runs (102 atoms): 316 to 593 s each on 8 vCPUs (Intel Xeon).", "r²SCAN+rVV10 relaxation, 4 runs (102 atoms): 183 to 434 s each on 8 vCPUs (AMD EPYC, Intel Xeon).", "r²SCAN+rVV10 forces at displaced structures, for vibrations, in the DFT code (102 atoms): 804 s on 8 vCPUs (AMD EPYC).", "r²SCAN+rVV10 single point, 2 runs (102 atoms): 225 to 369 s each on 8 vCPUs (Intel Xeon).", "rev-vdW-DF2 and RPBE single points (102 atoms): 39 s on 8 vCPUs (AMD EPYC).", "HSE06 single point (102 atoms): 419 s on 8 vCPUs (AMD EPYC).", "ωB97M-V single point (102 atoms): 1,012 s on 8 vCPUs (AMD EPYC)."]}